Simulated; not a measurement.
{"formula": "Ag5MnTe6", "space_group": "C2/m", "property": "band gap", "method": {"name": "HSE06, without phonons or spin–orbit coupling", "program": "dft", "known_error": "In our tests HSE06 left no gap in two magnets that are measured to have one of about 1 eV or more."}, "notes": ["The calculation keeps the crystal's symmetry, so it could miss a gap that needs orbitals or charges to order, or atoms to pair.", "The remaining notes are on the crystal's structure and ground state.", "r²SCAN+rVV10 can give a metal moments that are too large, or that the real one lacks, and can choose the wrong order."], "structure": {"cell": {"a": 7.077, "b": 12.287, "c": 7.13, "beta": 110.04}, "sites": [["Ag", "2a", 0, 0, 0], ["Ag", "4g", 0, 0.3366, 0], ["Ag", "4h", 0, 0.1694, 0.5], ["Mn", "2d", 0, 0.5, 0.5], ["Te", "4i", 0.2539, 0, 0.7285], ["Te", "8j", 0.2384, 0.3395, 0.7507]], "relaxed_in": "r²SCAN+rVV10", "starting_structure": "a calculated one from the Alexandria database"}, "values": {"band_gap_eV": 0.0}, "ground_state": {"method": "r²SCAN+rVV10", "program": "dft", "energy_above_hull_meV_per_atom": 42, "band_gap_eV": 0.0, "band_gap_with_spin_orbit_eV": 0.0, "magnetic_order": "ferromagnetic"}, "notes_on_the_results": {"notes": ["Neither spin has a gap at the Fermi level in HSE06."]}, "run_times": {"this_property": ["HSE06 single point with band energies (12 atoms, 4×4×4 k-mesh, bands at 10 k-points, spin-polarised): 2.5 min on 16 vCPUs (Intel Xeon).", "HSE06 single point with band energies (12 atoms, 4×4×4 k-mesh, bands at 10 k-points, spin-polarised): 1.7 min on 32 vCPUs (Intel Xeon).", "PBEsol+U single point, 2 runs (12 atoms, 8 k-points, spin-polarised): 5 to 13 s each on 4 vCPUs.", "PBEsol+U search for the lowest filling of the orbitals (12 atoms, 8 k-points, spin-polarised, light settings): 6 s on 4 vCPUs (AMD EPYC).", "Together these used 96 vCPU-minutes."]}}